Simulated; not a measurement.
{"material": "Hf0.5Zr0.5O2 with Ti on 12.5% of the cation sites, as a (111) film at 0% biaxial strain", "series": ["Hf0.5Zr0.5O2 with n Ti on cation sites, in a cell of 32 formula units, as a (111) film at 0% strain: the number n changes", "Hf0.5Zr0.5O2 with 4 X on cation sites, in a cell of 32 formula units, as a (111) film at 0% strain: the element X changes", "Fluorite oxides with 4 Ti on cation sites, in a cell of 32 formula units, as a (111) film at 0% strain: the host changes", "Hf0.5Zr0.5O2 with 4 Ti on cation sites, in a cell of 32 formula units, as a (111) film: the strain changes"], "method": "Plane-wave PAW DFT in our DFT code, with static nuclei, in a neutral periodic cell of 32 formula units, Hf14Zr14Ti4O64. Structures were searched with the learned potential PET-MAD, which also proposed the steps, and relaxed on r²SCAN+rVV10's forces at the k-point (¼, ¼, ¼). Values in r²SCAN, PBEsol and LDA are each relaxed again in that functional, on its own lattice, and HSE06's are single points on the r²SCAN+rVV10 structures. Energies, gaps and charges are taken on four k-points that include Γ, after a search for lower electronic states, which also tries spin in the main method, and in the others if the gap is narrow. A gap is between the last filled and the first empty level there, a defect's included. The smooth cutoff is centred at 570 eV, or 510 eV in HSE06. The film is a bulk cell with no surfaces, whose plane is held at this strain from the same composition's stress-free polar phase (positive is tensile). It can stretch and shear out of that plane. The polar phase's long axis is a, its polar and spacer layers alternate along b, and its polar axis is c. Space groups are those of the pure oxides. The starting state was tested for a plateau by relaxing its atoms further, towards 0.001 eV/Å, and then its cell if they moved, and any fall of over 0.5 meV per formula unit was kept. The reversed states and any minimum on a route weren't tested so. The cations are in one fixed quasi-random arrangement. Coordinations are Hoppe's effective ones, with their weighted bond lengths. The dopants' and vacancies' sites aren't searched again in the reversed state, so it can differ in energy. Uniform reversal is a climbing elastic band on which the rows of anions along c are held in step, as is the ions' net shift along a and b. The atoms are otherwise free. A barrier is its top over the starting state. That top wasn't tested for a second unstable direction, so a lower way may lie beside it. The polarisation is half the charge that a reversal moves along c, by Berry phases. Those phases, and the images' and the reversed state's energies, are at (¼, ¼, ¼). The steepest slope is the field along c at which the band's own path would run downhill throughout. Nothing is relaxed in a field, so it only estimates the intrinsic coercive field. Real films switch by nuclei and moving walls, at lower fields. The free path holds no atoms, and its barrier depends on the cell's size. It was searched with PET-MAD, on which its way between the saddles rests. The other methods have only the saddle that is highest in the main one.", "known_errors": ["The checks against measurements give mean differences, for r²SCAN+rVV10 unless another method is named. Our marks were set beforehand. A value's is in brackets, and changes between compositions or stresses have to be within 50% of their size, with 80% going the right way.", "The polarisation by the tetragonal route, against spontaneous ones inferred from Y-doped HfO2 films: 12% off on 3 values (mark 20%). This met our marks.", "That polarisation, against √3 times the remanent one of (111) HfO2 films with Ce, Y or Zr: 2.1 times as large on 5 values (mark 20%); the changes are 46% off; 2 of 2 go the right way. This missed our marks. A remanent value counts only the part of a film that is polar and switches.", "The steepest slope of a uniform reversal's energy against its polarisation, on the route where it's least, against the coercive fields along c of (111) HfO2 films with Ce, Y or Zr: 7.7 times as large on 5 values (mark 50%). This missed our marks. Films switch by nuclei and moving walls.", "Barriers have no measured values. Other dopants weren't checked, nor the effects of vacancies or strain.", "VASP's r²SCAN+rVV10 differs by 4% on 22 barriers (of 74 meV per formula unit on average).", "In undoped crystals, on 24 barriers (of 106 meV per formula unit on average), the differences from the RPA are 5% for r²SCAN+rVV10, 7% for r²SCAN, 5% for PBEsol, 9% for LDA and 12% for HSE06.", "The free path is searched twice, the second time harder, and the lower sound one is kept. ", "Our DFT code warns that the Berry phases' mesh is coarse, but 2×2×4 k-points changed 15 polarisations by 0.3% at most.", "Another quasi-random arrangement of the dopants changed 48 uniform barriers by 11% on average, and 37 meV per formula unit at most."], "doubts": ["Some of these results are doubtful; see the notes after them."], "starting_state": {"r²SCAN+rVV10": {"a_b_c_A": [5.24, 4.991, 5.036], "volume_per_cation_site_A3": 32.92, "by_element": {"Ti": {"coordination": 6.0, "bond_A": 2.011, "bader_charge_e": 2.36}, "Hf": {"coordination": 6.7, "bond_A": 2.126, "bader_charge_e": 2.73}, "Zr": {"coordination": 6.7, "bond_A": 2.139, "bader_charge_e": 2.69}, "O": {"coordination": 3.3, "bond_A": 2.113, "bader_charge_e": -1.33}}, "mean_anion_shifts_from_fluorite_A": {"tetragonal_along_a": 0.367, "polar_along_c": 0.276, "antipolar_along_c": 0.282}, "mean_stress_in_the_plane_GPa": -0.2}, "gap_eV": {"r²SCAN+rVV10": 3.34, "HSE06": 4.61}}, "uniform_reversal": {"by the tetragonal structure": {"motion": "The threefold oxygens go back through their fluorite sites, and the same layers end polar.", "barrier_meV_per_formula_unit": {"r²SCAN+rVV10": 51.4, "PBEsol": 50.7, "LDA": 57.4, "HSE06": 42.3}, "polarisation_uC_per_cm2": {"r²SCAN+rVV10": 53.4, "r²SCAN": 49.1, "PBEsol": 54.4, "LDA": 58.2}, "steepest_slope_as_a_field_there_and_back_MV_per_cm": {"r²SCAN+rVV10": [9.3, 12.8], "PBEsol": [8.7, 12.5], "LDA": [10.3, 14.8]}, "reversed_state's_energy_meV_per_formula_unit": {"r²SCAN+rVV10": 3.5, "r²SCAN": 4.9, "PBEsol": 2.8, "LDA": 2.3}, "no_field": "In r²SCAN the band takes another way, or is too irregular for one.", "r²SCAN+rVV10": {"tetragonal_minimum": "a distorted one, in which only 54% of the Hf and Zr that could have eight bonds keep them", "polarisation_normal_to_the_film_uC_per_cm2": 31.2, "anions'_mean_travel_against_the_cations_A": 0.559, "effective_charge_of_an_anion_over_that_travel_e": -1.97, "images": {"charge_switched_uC_per_cm2": [0.0, 8.9, 18.6, 27.7, 35.7, 47.3, 55.7, 61.6, 68.8, 76.4, 88.2, 98.3, 106.9], "energy_meV_per_formula_unit": [0.0, 8.2, 24.0, 34.4, 37.3, 31.2, 24.9, 32.7, 45.6, 51.6, 40.5, 15.1, 3.5], "largest_force_left_eV_per_A": 0.04}}, "top": {"r²SCAN+rVV10": {"a_b_c_A": [5.249, 5.042, 5.04], "angles_deg": [89.4, 89.8, 89.4], "volume_per_cation_site_A3": 33.34, "by_element": {"Ti": {"coordination": 4.6, "bond_A": 1.928, "bader_charge_e": 2.34}, "Hf": {"coordination": 6.2, "bond_A": 2.114, "bader_charge_e": 2.73}, "Zr": {"coordination": 6.3, "bond_A": 2.127, "bader_charge_e": 2.69}, "O": {"coordination": 3.0, "bond_A": 2.092, "bader_charge_e": -1.33}}, "mean_anion_shifts_from_fluorite_A": {"tetragonal_along_a": 0.349, "polar_along_c": -0.123, "antipolar_along_c": -0.11}, "mean_stress_in_the_plane_GPa": 0.1}, "gap_eV": {"r²SCAN+rVV10": 3.39, "HSE06": 4.66}}}, "with the layers changing roles": {"motion": "The spacer layers turn polar as the polar ones turn into spacers. Halfway is the Pbcn structure, or the tetragonal one where the antipolar shift vanishes.", "barrier_meV_per_formula_unit": {"r²SCAN+rVV10": 57.3, "r²SCAN": 32.9, "PBEsol": 56.5, "LDA": 86.3, "HSE06": 21.6}, "HSE06_along_the_band": {"about": "The r²SCAN+rVV10 top is image 4, where the start is 0. HSE06 was run on each inner image whose r²SCAN+rVV10 energy over the start is positive and exceeds 80% of HSE06's at that top, and its highest counts as its top. Its own path wasn't relaxed.", "energy_by_image_meV_per_formula_unit": {"2": 10.7, "3": 21.1, "4": 21.6, "5": 18.6, "6": 15.9, "7": 17.0, "8": 19.5, "9": 17.3, "10": 7.5}}, "another_way": "In r²SCAN+rVV10 this band keeps an antipolar shift halfway, as the Pbcn structure does. A second band to the same state, begun by the tetragonal structure, has a barrier of 51.6 meV per formula unit. So this route's other values aren't for the lowest way to that state.", "polarisation_uC_per_cm2": {"r²SCAN+rVV10": 52.5, "r²SCAN": 45.6, "PBEsol": 53.6, "LDA": 58.0}, "steepest_slope_as_a_field_there_and_back_MV_per_cm": {"r²SCAN+rVV10": [9.1, 9.9], "r²SCAN": [5.9, 7.5], "PBEsol": [9.0, 9.7], "LDA": [13.4, 12.9]}, "reversed_state's_energy_meV_per_formula_unit": {"r²SCAN+rVV10": 0.1, "r²SCAN": -1.3, "PBEsol": 0.0, "LDA": 0.6}, "antipolar_shift_near_halfway_A": {"r²SCAN+rVV10": 0.28, "r²SCAN": 0.3, "PBEsol": 0.27, "LDA": 0.24}, "r²SCAN+rVV10": {"polarisation_normal_to_the_film_uC_per_cm2": 30.6, "anions'_mean_travel_against_the_cations_A": 0.55, "effective_charge_of_an_anion_over_that_travel_e": -1.96, "images": {"charge_switched_uC_per_cm2": [0.0, 9.1, 19.7, 31.2, 42.8, 47.8, 54.1, 59.0, 67.1, 75.4, 85.3, 95.4, 105.1], "energy_meV_per_formula_unit": [0.0, 9.3, 28.2, 48.4, 57.6, 57.2, 55.9, 55.4, 53.4, 44.3, 25.5, 7.8, 0.1], "largest_force_left_eV_per_A": 0.03}}, "top": {"r²SCAN+rVV10": {"a_b_c_A": [5.43, 4.964, 5.107], "angles_deg": [89.6, 87.1, 88.1], "volume_per_cation_site_A3": 34.35, "by_element": {"Ti": {"coordination": 5.4, "bond_A": 1.959, "bader_charge_e": 2.37}, "Hf": {"coordination": 5.8, "bond_A": 2.083, "bader_charge_e": 2.73}, "Zr": {"coordination": 5.9, "bond_A": 2.102, "bader_charge_e": 2.69}, "O": {"coordination": 2.9, "bond_A": 2.073, "bader_charge_e": -1.33}}, "mean_anion_shifts_from_fluorite_A": {"tetragonal_along_a": 0.451, "polar_along_c": 0.057, "antipolar_along_c": 0.266}, "mean_stress_in_the_plane_GPa": -1.8}, "gap_eV": {"r²SCAN+rVV10": 3.69, "HSE06": 4.97}}}, "across the cation planes": {"motion": "The threefold oxygens go on through a plane of cations, by the Pbcm structure. That moves charge the opposite way to the other two routes.", "barrier_meV_per_formula_unit": {"r²SCAN+rVV10": 121.3, "r²SCAN": 135.7, "PBEsol": 121.8, "LDA": 118.5, "HSE06": 148.2}, "polarisation_uC_per_cm2": {"r²SCAN+rVV10": 69.8, "r²SCAN": 73.8, "PBEsol": 69.2, "LDA": 67.3}, "steepest_slope_as_a_field_there_and_back_MV_per_cm": {"r²SCAN+rVV10": [13.4, 13.9], "r²SCAN": [13.9, 14.4], "PBEsol": [13.8, 14.5], "LDA": [14.5, 15.4]}, "reversed_state's_energy_meV_per_formula_unit": {"r²SCAN+rVV10": 0.9, "r²SCAN": 1.5, "PBEsol": 0.5, "LDA": 0.3}, "r²SCAN+rVV10": {"polarisation_normal_to_the_film_uC_per_cm2": 40.7, "anions'_mean_travel_against_the_cations_A": 0.707, "effective_charge_of_an_anion_over_that_travel_e": -2.03, "images": {"charge_switched_uC_per_cm2": [0.0, 9.1, 19.9, 33.5, 50.9, 70.8, 90.2, 106.6, 119.6, 130.6, 139.6], "energy_meV_per_formula_unit": [0.0, 8.1, 33.1, 69.6, 104.6, 121.1, 105.6, 71.2, 34.8, 8.9, 0.9], "largest_force_left_eV_per_A": 0.03}}, "top": {"r²SCAN+rVV10": {"a_b_c_A": [5.249, 4.946, 4.988], "angles_deg": [91.1, 90.4, 90.4], "volume_per_cation_site_A3": 32.37, "by_element": {"Ti": {"coordination": 5.5, "bond_A": 1.976, "bader_charge_e": 2.34}, "Hf": {"coordination": 6.4, "bond_A": 2.124, "bader_charge_e": 2.72}, "Zr": {"coordination": 6.2, "bond_A": 2.129, "bader_charge_e": 2.67}, "O": {"coordination": 3.0, "bond_A": 2.091, "bader_charge_e": -1.33}}, "mean_anion_shifts_from_fluorite_A": {"tetragonal_along_a": 0.36, "polar_along_c": 0.628, "antipolar_along_c": 0.628}, "mean_stress_in_the_plane_GPa": 2.0}, "gap_eV": {"r²SCAN+rVV10": 3.42, "HSE06": 4.63}}}}, "easiest_uniform_route": {"r²SCAN+rVV10": "by the tetragonal structure or with the layers changing roles (within 2 meV)", "note": "r²SCAN+rVV10 counts the second band with the layers changing roles. The other methods have only the first bands."}, "lowest_free_path_found": {"search": "PET-MAD relaxed 14 paths, towards 3 reversed states. The one that was kept, by its r²SCAN+rVV10 top, began as the route with the layers changing roles, taken as a moving front. It has 2 high summits in PET-MAD, of which r²SCAN+rVV10 refined 2. No path began from the second, lower band with the layers changing roles, which might have led to a lower one.", "barrier_meV_per_formula_unit": {"r²SCAN+rVV10": 31.9, "r²SCAN": 24.7, "PBEsol": 32.6, "LDA": 39.4, "HSE06": 19.6}, "r²SCAN+rVV10": {"barrier_eV_per_cell": 1.02, "barrier_over_the_lowest_uniform_one": 0.62, "rows_of_oxygen_at_the_top": {"under a fifth of the way": 5, "on their way": 8, "over four fifths of the way": 3}}, "top": {"r²SCAN+rVV10": {"a_b_c_A": [5.265, 5.014, 5.052], "angles_deg": [89.6, 89.5, 89.5], "volume_per_cation_site_A3": 33.34, "by_element": {"Ti": {"coordination": 5.0, "bond_A": 1.931, "bader_charge_e": 2.35}, "Hf": {"coordination": 6.1, "bond_A": 2.105, "bader_charge_e": 2.73}, "Zr": {"coordination": 6.5, "bond_A": 2.138, "bader_charge_e": 2.7}, "O": {"coordination": 3.0, "bond_A": 2.092, "bader_charge_e": -1.33}}, "mean_anion_shifts_from_fluorite_A": {"tetragonal_along_a": 0.351, "polar_along_c": 0.068, "antipolar_along_c": 0.131}, "mean_stress_in_the_plane_GPa": -0.7}, "gap_eV": {"r²SCAN+rVV10": 3.68, "HSE06": 4.96}}}, "changes": {"from": "Hf0.5Zr0.5O2 with Ti on 12.5% of the cation sites, stress-free", "the barrier to uniform reversal by the tetragonal structure, in meV per formula unit": {"r²SCAN+rVV10": 0.0, "PBEsol": 0.4, "LDA": 1.2, "HSE06": -1.3, "methods_agree_on_the_sign": "too close to tell among these, but there is no value in r²SCAN", "note": "The other case's record lists a doubt on this."}, "the barrier to uniform reversal with the layers changing roles, in meV per formula unit": {"r²SCAN+rVV10": 1.8, "r²SCAN": 3.4, "PBEsol": -2.0, "LDA": -17.2, "HSE06": 6.2, "methods_agree_on_the_sign": "no"}, "the barrier to uniform reversal across the cation planes, in meV per formula unit": {"r²SCAN+rVV10": 2.9, "r²SCAN": 3.8, "PBEsol": 2.4, "LDA": 2.6, "HSE06": 1.6, "methods_agree_on_the_sign": "too close to tell"}, "the barrier on the lowest free path found, in meV per formula unit": {"r²SCAN+rVV10": 0.5, "PBEsol": 0.3, "HSE06": 0.4, "methods_agree_on_the_sign": "too close to tell", "note": "In the other case the free path's top may not be its true saddle, and HSE06's point may lie under its own top."}, "the polarisation that reverses by the tetragonal structure, in μC/cm²": {"r²SCAN+rVV10": -0.2, "r²SCAN": -0.3, "PBEsol": -0.1, "LDA": 0.0, "methods_agree_on_the_sign": "too close to tell"}, "the polarisation that reverses across the cation planes, in μC/cm²": {"r²SCAN+rVV10": 0.2, "r²SCAN": 0.4, "PBEsol": 0.2, "LDA": 0.0, "methods_agree_on_the_sign": "too close to tell"}}, "r²SCAN+rVV10_structure_at_the_top_by_the_tetragonal_structure": {"cell_A": [[10.497, 0.092, 0.007], [0.026, 10.085, 0.007], [0.026, 0.092, 10.079]], "fractional_positions": {"Ti": "0.0013 0.0012 0.0290; 0.2704 0.5037 0.2794; 0.4933 0.5091 0.5261; 0.5001 0.7414 0.7628", "Hf": "0.9930 0.0129 0.5243; 0.0091 0.2453 0.7790; 0.9866 0.5071 0.5231; 0.0006 0.7527 0.2735; 0.2412 0.2572 0.5281; 0.2313 0.7497 0.5210; 0.5091 0.2488 0.2832; 0.5017 0.2587 0.7674; 0.4992 0.5088 0.0188; 0.5015 0.7445 0.2817; 0.7616 0.0178 0.7847; 0.7272 0.2482 0.0253; 0.7411 0.2452 0.5266; 0.7403 0.7548 0.0295", "Zr": "0.0035 0.2434 0.2620; 0.9888 0.4983 0.0260; 0.0106 0.7511 0.7840; 0.2649 0.0115 0.2777; 0.2531 0.9988 0.7757; 0.2539 0.2490 0.0305; 0.2534 0.5013 0.7803; 0.2472 0.7380 0.0334; 0.4969 0.9960 0.0181; 0.4880 0.0025 0.5346; 0.7562 0.9982 0.2806; 0.7580 0.5002 0.2737; 0.7598 0.5161 0.7717; 0.7482 0.7546 0.5326", "O": "0.1494 0.1115 0.1446; 0.1055 0.1300 0.3978; 0.1445 0.1208 0.6476; 0.0935 0.1000 0.8987; 0.0885 0.3519 0.1159; 0.1774 0.3828 0.3757; 0.0843 0.3626 0.6225; 0.1647 0.3455 0.8711; 0.1563 0.6127 0.1716; 0.0872 0.6400 0.4168; 0.1475 0.6214 0.6580; 0.1052 0.6122 0.9106; 0.0806 0.8561 0.1105; 0.1581 0.8691 0.3677; 0.0820 0.8650 0.6256; 0.1749 0.8426 0.8681; 0.4027 0.1329 0.1543; 0.3561 0.1410 0.4056; 0.3927 0.1329 0.6581; 0.3463 0.1120 0.9100; 0.3375 0.3912 0.1483; 0.4246 0.3959 0.3938; 0.3419 0.3850 0.6417; 0.4052 0.3722 0.8993; 0.4031 0.6327 0.1469; 0.3438 0.6340 0.3952; 0.4020 0.6327 0.6457; 0.3545 0.6202 0.9014; 0.3362 0.8885 0.1283; 0.4111 0.8895 0.3830; 0.3304 0.8902 0.6231; 0.4240 0.8710 0.8694; 0.6486 0.1127 0.1530; 0.6034 0.1114 0.4075; 0.6428 0.1238 0.6581; 0.5945 0.1371 0.9042; 0.5813 0.3581 0.1267; 0.6761 0.3425 0.3626; 0.5798 0.3671 0.6134; 0.6553 0.3816 0.8794; 0.6510 0.6068 0.1331; 0.5904 0.5971 0.3905; 0.6442 0.6154 0.6359; 0.5981 0.6385 0.8840; 0.5845 0.8535 0.1337; 0.6575 0.8517 0.3799; 0.5822 0.8562 0.6402; 0.6684 0.8938 0.9025; 0.9020 0.1144 0.1399; 0.8544 0.1345 0.3942; 0.8955 0.1437 0.6429; 0.8484 0.1612 0.8893; 0.8388 0.3774 0.1213; 0.9257 0.3964 0.3643; 0.8259 0.4018 0.6110; 0.9198 0.4082 0.8575; 0.9002 0.6230 0.1546; 0.8425 0.6317 0.4008; 0.8974 0.6409 0.6515; 0.8524 0.6478 0.9000; 0.8413 0.8708 0.1483; 0.9080 0.8862 0.3928; 0.8333 0.8999 0.6384; 0.9218 0.9071 0.8888"}}, "notes_on_the_results": {"doubts": ["In r²SCAN the band by the tetragonal structure settled on another way than in r²SCAN+rVV10, so its top (47.2 meV per formula unit) isn't counted as this route's barrier.", "On the free path HSE06 has only a point at the r²SCAN+rVV10 top, and is much lower there. Its own top may lie elsewhere on that path and be higher."]}, "run_times": ["tighter r²SCAN+rVV10 relaxations of the phases in our DFT code, 6 runs (96 atoms): 64 to 109 s each on 8 vCPUs (AMD EPYC 9755, Intel Xeon).", "one route's r²SCAN+rVV10 relaxations and elastic bands in our DFT code, with starts and steps from PET-MAD, 5 runs (96 atoms): 770 to 1,347 s each on 8 vCPUs (AMD EPYC 9755).", "a search for paths with PET-MAD, and its r²SCAN+rVV10 saddles in our DFT code, 2 runs (96 atoms): 1,226 to 1,723 s each on 16 vCPUs (AMD EPYC 9755).", "r²SCAN+rVV10 single points in our DFT code, with a search for lower electronic states and Bader charges (96 atoms): 1,907 s on 8 vCPUs (AMD EPYC 9755).", "the phases, bands and saddle relaxed again in r²SCAN, in our DFT code, with steps from PET-MAD (96 atoms): 4,786 s on 8 vCPUs (AMD EPYC 9755).", "tighter r²SCAN relaxations of the phases in our DFT code (96 atoms): 318 s on 8 vCPUs (AMD EPYC 9755).", "r²SCAN single points in our DFT code, with a search for lower electronic states (96 atoms): 836 s on 8 vCPUs (AMD EPYC 9755).", "the phases, bands and saddle relaxed again in PBEsol, in our DFT code, with steps from PET-MAD (96 atoms): 1,199 s on 8 vCPUs (AMD EPYC 9755).", "tighter PBEsol relaxations of the phases in our DFT code (96 atoms): 241 s on 8 vCPUs (AMD EPYC 9755).", "PBEsol single points in our DFT code, with a search for lower electronic states (96 atoms): 243 s on 8 vCPUs (AMD EPYC 9755).", "the phases, bands and saddle relaxed again in LDA, in our DFT code, with steps from PET-MAD (96 atoms): 1,852 s on 8 vCPUs (AMD EPYC 9755).", "tighter LDA relaxations of the phases in our DFT code (96 atoms): 213 s on 8 vCPUs (AMD EPYC 9755).", "LDA single points in our DFT code, with a search for lower electronic states (96 atoms): 231 s on 8 vCPUs (AMD EPYC 9755).", "HSE06 single points in our DFT code, with a search for lower electronic states, 2 runs (96 atoms): 73 to 89 s each on one H100.", "r²SCAN+rVV10 single points in our DFT code, with a search for lower electronic states and Berry phases (96 atoms): 2,371 s on 8 vCPUs (AMD EPYC 9755).", "r²SCAN single points in our DFT code, with a search for lower electronic states and Berry phases (96 atoms): 2,977 s on 8 vCPUs (AMD EPYC 9755).", "PBEsol single points in our DFT code, with a search for lower electronic states and Berry phases (96 atoms): 513 s on 8 vCPUs (AMD EPYC 9755).", "LDA single points in our DFT code, with a search for lower electronic states and Berry phases (96 atoms): 727 s on 8 vCPUs (AMD EPYC 9755).", "r²SCAN+rVV10 single points in our DFT code, with a search for lower electronic states (96 atoms): 237 s on 8 vCPUs (AMD EPYC 9755)."]}